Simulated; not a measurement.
{"title": "GaCH₃(g) → GaCH₃*, on GaN(10-10)", "sort": "adsorption of a growth species", "process": "epitaxy on GaN from the vapour, or its doping, pretreatment or contamination", "equation": "GaCH₃(g) → GaCH₃*", "surface": "GaN(10-10): the unreconstructed m-plane. It is clean. In the equation, * marks a group on the surface.", "molecules": ["monomethylgallium"], "series": [{"series": "adsorption of a growth species, as the face changes (reaction: GaCH₃(g) → GaCH₃*; crystal: GaN; cover: none)", "what_changes": "the face", "here": "(10-10)"}, {"series": "adsorption of a growth species, as the reaction changes (crystal: GaN; face: (10-10); cover: none)", "what_changes": "the reaction", "here": "GaCH₃(g) → GaCH₃*"}, {"series": "adsorption of a growth species, as the crystal changes (reaction: GaCH₃(g) → GaCH₃*; face: (10-10); cover: none)", "what_changes": "the crystal", "here": "GaN"}], "method": {"slab": "The slab has 6 atomic layers, and was built at the bulk's r²SCAN+rVV10 lattice constants. Its lowest two layers are held, as is the underside's ending of H. The top's reconstruction and cover were chosen, and weren't tested against others. For this record DFT relaxed all but the 48 held atoms of the slab's 112 (Ga₄₈N₄₈H₁₆), in a periodic cell of 12.71 by 10.35 Å at 90° (1.32 nm²) that is 25 Å high.", "dft": "Plane-wave PAW DFT in our DFT code, with a cutoff of 510 eV (around which the plane waves fade out), a 2×2 mesh of k-points shifted from Γ by 0.5 and 0.5 of a step, Gaussian smearing of 0.02 eV and a dipole correction. Each gas is one molecule in a box, at the same cutoff. Structures were converged on r²SCAN+rVV10's own forces, to 0.03 eV/Å unless a doubt says otherwise, by our optimiser, in which a learned potential only chooses the next point. Each energy is then a single point with a search for lower electronic states, magnetic ones included. The values in HSE06-D3(BJ), rev-vdW-DF2, RPBE and ωB97M-V are such single points on r²SCAN+rVV10's structures, and not those methods' own minima or saddles. RPBE has no dispersion term, so can put a state that dispersion binds, as it does a large adsorbed molecule, far too high.", "search": "Where a state's sites or forms were searched, that was done with the potential PET-MAD (PET-MAD-S 1.6, learned from r²SCAN without spin), with D3(BJ) added. DFT relaxed the lowest few, and its lowest is given, passing over any that were seen to have split or swapped atoms. A lower form may exist."}, "known_errors": ["This sort of step hasn't been checked against measurements. Where 17 of our saddles' energies from the gas were set against experiments, mostly for small molecules on silicon and metals, r²SCAN+rVV10 was off by 0.38 eV on average (70% of their mean size), and too low in 16. On the same structures the error was 0.30 eV (55%) in rev-vdW-DF2, 0.28 eV (51%) in RPBE.", "On our structures, mostly of non-metals, VASP's single points repeated 133 of r²SCAN+rVV10's barriers to 0.008 eV on average (1% of their mean size), and 159 reaction energies to 0.012 eV (1%). A finer k-mesh moved such values by under 0.01 eV on average (under 1%), and by 0.17 eV at most.", "Energies are electronic ones, extrapolated to no smearing, with no zero-point, thermal or entropy terms and no spin–orbit coupling. They hold for this slab and coverage, and the slab's size wasn't varied for this case."], "values": [{"quantity": "adsorption energy", "definition": "The energy with the molecule in the lowest place that was found, less that of the surface and the molecule apart, so it's negative where it binds. No path from the gas was calculated.", "eV": {"r²SCAN+rVV10": -2.62, "HSE06-D3(BJ)": -2.63, "rev-vdW-DF2": -2.27, "RPBE": -1.78, "ωB97M-V": -2.41}, "agreement": "The slab's 4 methods with dispersion agree on the sign, and span 0.36 eV, or 14% of r²SCAN+rVV10's value. RPBE, without dispersion, has the same sign as r²SCAN+rVV10."}], "states": {"about": "All of these are r²SCAN+rVV10's, unless a key names another method. An atom's number is its place in the cell, and a bonded neighbour is any atom within about 1.3 times the sum of the covalent radii, which at a saddle can be a mere contact. A slab's gap and edges are those of the whole thin slab at its k-points, surface states and underside included, so they aren't the material's own. Those points omit Γ, so they can overstate even the slab's gap, and serve only to compare states. Where a molecule has no bound empty level, its LUMO is a state of its box. The dipole is the whole cell's, and is positive where its positive end is on top.", "each": [{"state": "the surface", "formula": "Ga₄₈N₄₈H₁₆", "forms_relaxed_by_dft": 1, "gap_eV": {"r²SCAN+rVV10": 2.66, "HSE06-D3(BJ)": 3.49}, "band_edges_from_the_vacuum_eV": {"r²SCAN+rVV10": {"highest_filled": -5.93, "lowest_empty": -3.26}, "HSE06-D3(BJ)": {"highest_filled": -6.32, "lowest_empty": -2.83}}, "dipole_e_Å": 0.14}, {"state": "GaCH₃ in the gas", "formula": "GaCH₃", "bonded_neighbours_Å": {"Ga1": "C2 2.02", "C2": "H5 1.10, H3 1.10, H4 1.10, Ga1 2.02"}, "bader_charges_e": {"Ga1": 0.51, "C2": -0.47}, "homo_lumo_gap_eV": {"r²SCAN+rVV10": 3.1, "HSE06-D3(BJ)": 3.63}}, {"state": "GaCH₃ on the surface", "formula": "Ga₄₉CH₁₉N₄₈", "forms_relaxed_by_dft": 2, "bonded_neighbours_Å": {"Ga113": "C114 1.96, N15 1.99, Ga3 2.49", "C114": "H115 1.09, H116 1.09, H117 1.09, Ga113 1.96"}, "bader_charges_e": {"Ga113": 0.85, "C114": -0.4}, "gap_eV": {"r²SCAN+rVV10": 2.1, "HSE06-D3(BJ)": 2.88}, "band_edges_from_the_vacuum_eV": {"r²SCAN+rVV10": {"highest_filled": -5.1, "lowest_empty": -3.0}, "HSE06-D3(BJ)": {"highest_filled": -5.48, "lowest_empty": -2.6}}, "dipole_e_Å": 0.34, "positions_Å": "Ga3 7.94 2.59 14.05; N15 7.94 -0.63 13.94; Ga113 7.95 0.58 15.53; C114 7.99 -0.44 17.20; H115 8.00 -1.51 17.00; H116 8.87 -0.17 17.78; H117 7.11 -0.20 17.80"}]}, "run_times": ["relaxations with the learned potential PET-MAD and D3(BJ) (117 atoms): 136 s on 8 vCPUs (AMD EPYC).", "r²SCAN+rVV10 relaxation in our DFT code, with the learned potential PET-MAD choosing the steps, 3 runs (112 to 117 atoms): 92 to 108 s each on 16 vCPUs (AMD EPYC).", "r²SCAN+rVV10 single point in our DFT code, with a search for lower electronic states, 3 runs (112 to 117 atoms): 133 to 177 s each on 16 vCPUs (AMD EPYC).", "rev-vdW-DF2 single point in our DFT code, with a search for lower electronic states, 2 runs (112 to 117 atoms): 72 to 105 s each on 16 vCPUs (AMD EPYC, Intel Xeon).", "RPBE single point in our DFT code, with a search for lower electronic states, 2 runs (112 to 117 atoms): 96 to 101 s each on 16 vCPUs (AMD EPYC).", "HSE06-D3(BJ) single point in our DFT code, with a search for lower electronic states, 2 runs (112 to 117 atoms): 23 to 25 s each on one H200.", "ωB97M-V single point in our DFT code, with a search for lower electronic states, 2 runs (112 to 117 atoms): 61 to 64 s each on one H200.", "r²SCAN+rVV10 relaxation of a molecule in our DFT code, with the learned potential PET-MAD choosing the steps (5 atoms): 16 s on 8 vCPUs (AMD EPYC).", "r²SCAN+rVV10 single point of a molecule in our DFT code, with a search for lower electronic states (5 atoms): 24 s on 8 vCPUs (AMD EPYC).", "rev-vdW-DF2 single point of a molecule in our DFT code, with a search for lower electronic states (5 atoms): 12 s on 8 vCPUs (AMD EPYC).", "RPBE single point of a molecule in our DFT code, with a search for lower electronic states (5 atoms): 10 s on 8 vCPUs (AMD EPYC).", "HSE06-D3(BJ) single point of a molecule in our DFT code, with a search for lower electronic states (5 atoms): 21 s on 8 vCPUs (AMD EPYC).", "ωB97M-V single point of a molecule in our DFT code, with a search for lower electronic states (5 atoms): 65 s on 8 vCPUs (AMD EPYC)."]}